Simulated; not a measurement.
{"formula": "Cs2CdGe3Se8", "space_group": "P2_12_12_1", "property": "relaxed structure and ground state", "method": {"name": "PBE", "program": "dft", "in_general": "The crystal is relaxed with density functional theory in a plane-wave PAW code, using PBE, a GGA functional, with spin. DFT starts from a learned potential's guess (PET-MAD or PET-OMat) where that lies near the starting structure, and from the starting structure too where the guess goes far. A few collinear magnetic orders are tried wherever a moment survives, and the relaxation keeps the starting symmetry unless such an order lowers it. All this is at 0 K, for perfectly ordered crystals, without zero-point energy, spin–orbit coupling, a Hubbard U or long-range dispersion forces."}, "structure": {"cell": {"a": 7.898, "b": 13.832, "c": 18.115}, "sites": [["Cs", "4a", 0.2209, 0.2102, 0.3483], ["Cs", "4a", 0.2441, 0.1255, 0.9454], ["Cd", "4a", 0.0185, -0.0039, 0.6508], ["Ge", "4a", 0.021, 0.531, 0.3467], ["Ge", "4a", 0.231, 0.5515, 0.6793], ["Ge", "4a", 0.241, 0.5487, 0.0205], ["Se", "4a", -0.0014, 0.9227, 0.2601], ["Se", "4a", 0.0042, 0.4188, 0.4515], ["Se", "4a", 0.0052, 0.1204, 0.7643], ["Se", "4a", 0.0109, 0.1086, 0.529], ["Se", "4a", 0.208, 0.3834, 0.6417], ["Se", "4a", 0.2225, 0.1292, 0.1513], ["Se", "4a", 0.2326, 0.3795, 0.0567], ["Se", "4a", 0.2386, 0.3702, 0.8446]], "relaxed_in": "PBE", "starting_structure": "a measured one from the Crystallography Open Database", "before_relaxation": {"space_group": "P2_12_12_1", "cell": {"a": 7.705, "b": 12.682, "c": 17.821}, "sites": [["Cs", "4a", 0.2319, 0.1877, 0.3469], ["Cs", "4a", 0.2455, 0.1227, 0.9483], ["Cd", "4a", 0.0206, 0.0009, 0.6529], ["Ge", "4a", 0.0205, 0.527, 0.3455], ["Ge", "4a", 0.2355, 0.5508, 0.6759], ["Ge", "4a", 0.2397, 0.5618, 0.0166], ["Se", "4a", 0.002, 0.9136, 0.2626], ["Se", "4a", 0.0029, 0.4026, 0.4477], ["Se", "4a", 0.0079, 0.1244, 0.7716], ["Se", "4a", 0.0149, 0.1254, 0.5337], ["Se", "4a", 0.2187, 0.3691, 0.6398], ["Se", "4a", 0.2219, 0.1349, 0.1502], ["Se", "4a", 0.2316, 0.3803, 0.0514], ["Se", "4a", 0.2381, 0.3667, 0.8421]]}}, "values": {"volume_Å3_per_atom": 35.34, "density_g_per_cm3": 4.12, "formation_energy_eV_per_atom": -0.651, "band_gap_eV": 1.56, "least_direct_gap_eV": 1.56, "magnetic_order": "none"}, "measured": ["Measured at an unlisted temperature: a = 7.705 Å, b = 12.682 Å and c = 17.821 Å (Morris et al., Chemistry of Materials, 2013; COD 4001810). The relaxed volume is 13.6% larger. In the measured cell, the relaxed fractional coordinates put every atom within 0.30 Å of its measured place. One Cs atom's nearest Cs in the measured crystal lies at 4.33 Å, and in the relaxed one those two lie 4.97 Å apart. Either the calculation or the measurement may be at fault, since published coordinates are often much less sure than the cell."], "notes_on_the_results": {"notes": ["Relaxed Cs₂CdGe₃Se₈: space group P2_12_12_1, 56 atoms in the primitive cell, 35.34 Å³ per atom, 4.12 g/cm³", "Neighbours: Cs1 has 8 Se at 3.74 to 4.26 Å [2 more Se at 4.62 to 4.63 Å]. Cs2 has 9 Se at 3.74 to 4.07 Å. Cd has 4 Se (3 at 2.68 and 1 at 2.70 Å) [CdSe₄ tetrahedron, angles 99 to 116°]. Ge1, Ge2 and Ge3 have 4 Se at 2.33 to 2.46 Å [GeSe₄ tetrahedron, angles 97 to 117°]. Se1, Se2 and Se5 have 2 Ge at 2.41 to 2.46 Å (83 to 104° apart) and 2 Cs at 3.84 to 4.26 Å. Se3 and Se6 have 1 Ge at 2.33 to 2.35 Å, 1 Cd at 2.68 Å (Ge–Se–Cd 96 to 104°) and 2 Cs at 3.74 to 3.83 Å. Se4 has 1 Ge at 2.34 Å, 1 Cd at 2.70 Å (Ge–Se–Cd 97°) and 3 Cs (1 at 3.93, 1 at 4.06 and 1 at 4.07 Å). Se7 has 2 Ge at 2.43 Å (82° apart) and 3 Cs (1 at 3.86, 1 at 4.04 and 1 at 4.05 Å). Se8 has 1 Ge at 2.34 Å, 1 Cd at 2.68 Å (Ge–Se–Cd 104°) and 1 Cs at 3.85 Å. The shortest Ge–Ge distance is 3.20 Å and Cd–Ge 3.73 Å.", "Formation energy: −0.651 eV per atom, from bcc Cs (space group Im-3m), hcp Cd (space group P6_3/mmc), Ge (space group Fd-3m) and trigonal Se (space group P3_121).", "Magnetism: no moments survive from a start with parallel spins.", "Band gap (PBE): 1.56 eV, direct, at Γ."]}, "run_times": {"this_calculation": ["The learned potential PET-MAD, first guess at the structure, which DFT may not use (56 atoms): 22 s on 4 vCPUs (AMD EPYC).", "PBE single point (56 atoms, 6 k-points, spin-polarised): 63 s on 16 vCPUs (AMD EPYC).", "PBE relaxation, 3 runs (56 atoms): from 29 s (6 k-points, 2 steps) to 1.9 min (6 k-points, 9 steps) on 16 vCPUs, summing to 3.5 min.", "PBE single point with band energies, 2 runs (56 atoms, 6 k-points): 87 s (bands at 30 k-points) and 97 s (bands at 23 k-points) on 16 vCPUs (AMD EPYC).", "Together these used 2.0 vCPU-hours."]}}